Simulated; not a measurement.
{"formula": "Ca3BiN", "space_group": "Pm-3m", "property": "point defect", "of": {"defect": "O on N's site"}, "method": {"name": "DD-RSH-CAM supercell at one k-point, with the atoms held where r²SCAN left them after a search in PBEsol, and corrected for its size", "program": "VASP 6.6.1, with our DFT code for the band gap and the permittivities, and pydefect 0.10.1 for the correction", "known_error": "Seventeen donors' levels were 0.19 eV from measured ones on average, but the six deeper than 0.1 eV were 0.4 off and the worst 1.7."}, "notes": ["Charges from +1 to −1 were calculated, in a supercell of 50 atoms whose images lie 10.9 Å apart. There, at one mean-value k-point, away from Γ, VASP relaxed nine defect structures with PBEsol, and then, with r²SCAN, the best at each charge that the defect held. A relaxation stops, often at its first step in the second functional, once it is predicted to gain under 4 meV more in the first or 8 meV in the second, and that gain is counted. One that runs out of steps may have up to 50 meV left. The size correction (after Kumagai and Oba) uses a static permittivity of 24.", "Only the nearest neighbours are listed, so longer bonds may be left out.", "A shallow level's depth isn't the hybrid's own, since the model takes its mass and permittivity from the study in r²SCAN.", "The remaining notes are on the crystal's structure and ground state.", "The ground state's two gaps alone don't show whether spin–orbit coupling has inverted the bands.", "Without spin–orbit coupling, the gap in r²SCAN of a compound of Pb, Bi or Po can be far wider than the real one, as it is in PbTe and Bi₂Te₃.", "With spin–orbit coupling a gap in r²SCAN is usually too narrow, unless the bands are inverted, so it needn't be nearer the real one than the gap without."], "caution": "Some of these results are doubtful; see the notes after them.", "structure": {"cell": {"a": 4.885}, "sites": [["Ca", "3c", 0, 0.5, 0.5], ["Bi", "1a", 0, 0, 0], ["N", "1b", 0.5, 0.5, 0.5]], "relaxed_in": "r²SCAN", "starting_structure": "a measured one from the Crystallography Open Database"}, "values": {"host_band_gap_eV": 1.08, "stable_charges": [1, 0], "transition_levels": [{"charges": "+1/0", "above_valence_band_eV": 1.08, "below_conduction_band_eV": 0.0, "kind": "shallow donor"}]}, "ground_state": {"method": "r²SCAN", "program": "our DFT code", "energy_above_hull_meV_per_atom": 0, "magnetic_order": "none"}, "notes_on_the_results": {"notes": ["VASP then ran DD-RSH-CAM on two of the defect's structures and on the perfect cell, with the atoms held. Those are the states that were stable in r²SCAN or might become so, and the hybrid hasn't tested any other charge. The valence-band top is the perfect cell's highest level, moved by r²SCAN's step from its k-point to the true top, and the gap of 1.1 eV is DD-RSH-CAM's by our DFT code. These values leave out spin–orbit coupling, which narrows the ground state's gap by 0.34 eV. DD-RSH-CAM's share of exact exchange falls from 100% at short range to 10% at long range, which is the inverse of the crystal's electronic permittivity, and is half way between at 0.4 Å.", "As the Fermi level rises through the gap, the defect's charge goes from +1 to 0. (+1/0) is shallow: no deeper state of its electron was found, and a hydrogen-like model with a calculated band mass of 0.32 free-electron masses binds it by under 0.01 eV. No negative state was found to be stable in the gap.", "Counting from the valence-band top, the study from r²SCAN's energies, in HSE06's gap of 1.1 eV, has (+1/0) shallow, under 0.01 eV from the conduction-band bottom by a hydrogen-like model.", "At a charge of +1, it has 6 Ca at 2.47 to 2.51 Å, where N had 6 Ca at 2.44 Å.", "In DD-RSH-CAM some of the charge is in a band at a charge of 0, so that state is left out.", "At a charge of −1 the extra electrons spread widely from each of the search's usual starting structures that settled in PBEsol, whose conduction band lies too low. So three distorted starting structures were relaxed again at a k-point where that band lies 0.39 eV higher. None gave a settled structure with those electrons localised in the gap. A DX centre isn't ruled out.", "These further numbers aren't settled. A state at a charge of 0 isn't counted, since some of the charge is in a band. If it is counted, then by DD-RSH-CAM's own states, at +1 and 0, (+1/0) lies 0.34 eV inside the conduction band. The energy of so spread an electron depends on the cell. At its one k-point, the perfect crystal's lowest empty level lies 0.63 eV above the conduction-band bottom, and the electron gains up to 0.18 eV by exchange with itself."]}, "run_times": {"this_property": ["Our DFT code, r²SCAN DFPT permittivity and Born charges with their ground state (5 atoms, 500 k-points, 2,916-point k-mesh for the density and further k-points of its own for the field's response): 71 s on 4 vCPUs (AMD EPYC).", "Our DFT code, RPA@r²SCAN dielectric matrix at one q-point with its ground state (5 atoms, 4 k-points, 1,047 empty bands, 150 eV screening cutoff): 8 s on 16 vCPUs (AMD EPYC).", "Our DFT code, DD-RSH-CAM single point (5 atoms, 128 k-points): 16 s on 16 vCPUs (AMD EPYC).", "Our DFT code, HSE06 single point (5 atoms, 128 k-points): 8 s on 16 vCPUs (AMD EPYC).", "Our DFT code, r²SCAN single point with band energies (5 atoms, 256 k-points, bands at 4 k-points): 8 s on 4 vCPUs (Intel Xeon).", "Our DFT code, r²SCAN DFPT Γ-point phonons, permittivity and Born charges with their ground state (5 atoms, 500 k-points, 2,916-point k-mesh for the density and further k-points of its own for the field's response): 59 s on 4 vCPUs (AMD EPYC 9R45).", "pydefect, finite-size charge corrections, 9 runs: 2 s each on 4 vCPUs, summing to 18 s.", "Its runs, timed or not, include those on the perfect crystal, and the semilocal search for the defect's structures."]}}